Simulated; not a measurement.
{"material": "amorphous Si₆₄Ba₃₆ oxynitride with 64% N", "family": "silicate glasses and oxynitrides", "design": {"base": "Si", "second": "Ba", "second_percent": 36, "third": null, "third_percent": 0, "fourth": null, "fourth_percent": 0, "nitrogen": 64}, "nominal_atomic_percent": {"Ba": 16.05, "N": 35.46, "O": 19.95, "Si": 28.54}, "method": "One cell of this glass, which learned potentials quenched from the melt and DFT then relaxed. One cell's values scatter about the glass's. Springs kept the hot anions from pairing. So fast a quench leaves more disorder than a real glass has, and the composition may really crystallise or unmix. VASP then calculated the cells in r²SCAN+rVV10 at one k-point, without spin. A cell counts as relaxed if no force is over 0.15 eV/Å. A learned potential proposes how the ions follow a strain or a field, and directions in which it slides are pinned. That can leave one cell's modulus a fifth too high. The moduli are Voigt's averages, an upper bound. Neighbours are counted within 1.32 times the cation's usual distance to its three nearest anions, and their means are over the cations. The mean bond length averages each kind of bond's median. The formation energy is from the elements' crystals and molecules, whose runs had their own cutoff and k-meshes, with no correction. The electrons' responses are plain r²SCAN's. The spectrum is of independent electrons on a finer mesh, with the empty bands raised by HSE06's shift. Tauc's line is fitted where α is 30,000 to 200,000 per cm, and no gap is given where it ends well below the cells' lowest transitions. The index is at 633 nm, from ε∞ in a finite field, with that spectrum's dispersion.", "check_against_measurements": {"summary": "Against measurements on dense films and bulk glasses of oxides and oxynitrides, this method's mean error, and its root-mean-square error in a change, were: density 1% low and 5% (45 cases); Young's modulus 18% low and 21% (29 cases); index 1% high and 3% (34 cases); dielectric constant κ 3% low and 37% (76 cases); Tauc gap 13% low and 23% (31 cases, and 1 with no value). Over amorphous materials of all sorts, they were 1% high and 2% for 50 bond lengths, and 1% high and 13% for 53 coordination numbers. No formation energy or thermal conductivity was compared.", "properties": {"density": {"bar": "met", "least_change_taken_as_resolved": "12%"}, "Young's modulus": {"bar": "missed, with an error in a change of 21% (23% among films), against a bar of 11% and 64% for predicting no change", "least_change_taken_as_resolved": "26%"}, "refractive index": {"bar": "missed, with an error in a change of 4.1% among films, against a bar of 3.5% and 19% for predicting no change", "least_change_taken_as_resolved": "7%"}, "dielectric constant κ": {"bar": "missed, with an error in a change of 37% (45% among films), against a bar of 15% and 90% for predicting no change", "least_change_taken_as_resolved": "45%"}, "Tauc gap": {"bar": "missed, with an error in a change of 23%, against a bar of 9% and 39% for predicting no change", "least_change_taken_as_resolved": "26%"}, "mean bond length": {"bar": "missed, with an error in a change of 2.7% among films, against a bar of 2% and 22% for predicting no change", "least_change_taken_as_resolved": "4%"}, "mean coordination number": {"bar": "missed, with an error in a change of 13% (15% among films), against a bar of 10% and 69% for predicting no change", "least_change_taken_as_resolved": "17%"}}}, "atoms_in_the_cell": {"Ba": 16, "N": 36, "O": 20, "Si": 29}, "density_g_per_cm3": 4.143, "youngs_modulus_gpa": 78.856, "mean_coordination": 5.044, "mean_bond_length_angstrom": 2.278, "formation_energy_ev_per_atom": -1.897, "bulk_modulus_gpa": 75.629, "shear_modulus_gpa": 29.73, "failures": [], "structure_from_the_learned_potential": {"cubic_cell_side_angstrom": 11.567, "positions_angstrom": {"Ba": [[0.958, 4.148, 10.588], [7.146, 0.858, 4.983], [3.097, 0.444, 4.586], [0.28, 2.635, 6.672], [4.468, 6.34, 1.226], [4.899, 3.763, 9.917], [5.888, 0.28, 1.222], [5.25, 9.218, 9.635], [7.566, 4.359, 2.04], [11.152, 5.144, 3.494], [8.943, 8.151, 3.432], [9.324, 6.886, 8.085], [8.861, 2.451, 8.696], [1.675, 11.558, 11.152], [1.305, 7.97, 9.593], [2.95, 7.749, 4.862]], "N": [[7.764, 4.242, 7.029], [11.084, 9.515, 4.748], [11.455, 1.035, 1.335], [10.73, 9.062, 7.796], [10.945, 9.882, 1.896], [9.029, 11.059, 6.172], [2.898, 3.38, 7.917], [9.159, 2.944, 4.913], [2.727, 5.99, 6.878], [9.04, 8.468, 0.547], [2.42, 1.887, 2.143], [9.156, 0.355, 0.552], [9.021, 11.044, 9.099], [9.484, 2.717, 2.079], [0.126, 2.433, 3.821], [6.911, 0.564, 7.574], [8.061, 5.635, 4.44], [11.31, 7.433, 0.274], [5.213, 5.837, 4.132], [1.639, 9.67, 6.656], [6.512, 7.566, 11.347], [8.943, 6.027, 10.672], [4.719, 3.437, 2.741], [2.382, 0.807, 7.11], [11.156, 9.901, 10.533], [4.967, 5.192, 7.503], [7.088, 10.252, 11.142], [6.853, 9.257, 2.128], [7.084, 1.227, 10.284], [9.844, 0.331, 3.596], [6.905, 6.769, 6.534], [2.356, 8.208, 0.848], [6.287, 8.332, 4.738], [0.624, 7.599, 3.004], [4.455, 1.198, 9.113], [7.107, 9.374, 7.543]], "O": [[5.345, 10.813, 3.876], [0.391, 7.305, 6.165], [3.877, 3.734, 5.346], [0.597, 4.83, 5.809], [1.443, 5.589, 1.332], [6.484, 3.45, 4.723], [6.432, 4.957, 11.451], [4.248, 8.692, 2.796], [1.894, 1.884, 9.689], [1.919, 9.965, 3.047], [3.366, 3.785, 0.371], [0.187, 11.436, 8.439], [6.877, 5.901, 9.069], [3.67, 10.619, 1.04], [0.353, 5.77, 8.365], [4.688, 8.03, 7.109], [0.115, 0.223, 5.827], [10.313, 2.703, 10.892], [9.436, 6.108, 1.838], [3.734, 6.967, 9.342]], "Si": [[6.063, 0.915, 8.95], [7.353, 8.865, 0.518], [0.986, 5.927, 6.885], [0.822, 1.855, 2.469], [10.003, 1.926, 0.676], [3.449, 3.111, 1.791], [8.166, 11.433, 10.651], [5.048, 4.161, 4.237], [8.054, 10.806, 7.558], [3.576, 4.395, 6.832], [6.664, 5.408, 7.512], [1.177, 11.229, 7.099], [3.036, 9.383, 1.833], [6.304, 8.358, 6.532], [9.644, 6.813, 0.401], [0.37, 9.233, 3.215], [10.605, 10.31, 8.971], [10.231, 11.434, 1.919], [5.751, 9.308, 3.369], [7.991, 4.123, 5.32], [6.613, 6.511, 4.819], [10.322, 11.072, 5.133], [9.949, 2.173, 3.635], [0.135, 8.922, 6.406], [7.244, 6.165, 10.697], [1.083, 7.17, 1.397], [10.627, 9.074, 0.316], [2.937, 1.748, 8.419], [4.047, 6.642, 7.812]]}}, "structure_relaxed_by_dft": {"cubic_cell_side_angstrom": 11.542, "positions_angstrom": {"Ba": [[0.97, 4.141, 10.56], [7.117, 0.856, 4.987], [3.136, 0.588, 4.563], [0.275, 2.623, 6.715], [4.428, 6.333, 1.194], [4.901, 3.799, 9.853], [5.91, 0.32, 1.263], [5.198, 9.196, 9.596], [7.531, 4.344, 2.038], [11.111, 5.139, 3.518], [8.932, 8.138, 3.406], [9.294, 6.879, 8.095], [8.895, 2.434, 8.667], [1.648, 11.539, 11.127], [1.302, 7.939, 9.573], [2.966, 7.802, 4.879]], "N": [[7.755, 4.22, 7.031], [11.058, 9.483, 4.75], [11.407, 1.035, 1.328], [10.691, 9.036, 7.786], [10.925, 9.857, 1.897], [9.005, 11.066, 6.176], [2.879, 3.375, 7.888], [9.147, 2.929, 4.922], [2.714, 5.989, 6.865], [9.014, 8.452, 0.537], [2.403, 1.892, 2.062], [9.12, 0.347, 0.55], [9.007, 11.025, 9.088], [9.432, 2.694, 2.087], [0.137, 2.411, 3.814], [6.862, 0.529, 7.579], [8.052, 5.615, 4.431], [11.284, 7.399, 0.279], [5.205, 5.809, 4.097], [1.639, 9.613, 6.666], [6.49, 7.561, 11.315], [8.907, 6.009, 10.638], [4.743, 3.343, 2.738], [2.393, 0.798, 7.104], [11.142, 9.869, 10.513], [4.956, 5.168, 7.448], [7.044, 10.249, 11.097], [6.846, 9.262, 2.119], [7.087, 1.265, 10.267], [9.818, 0.317, 3.6], [6.905, 6.748, 6.516], [2.34, 8.227, 0.825], [6.267, 8.309, 4.72], [0.643, 7.585, 3.008], [4.437, 1.224, 9.13], [7.117, 9.33, 7.546]], "O": [[5.32, 10.794, 3.875], [0.361, 7.264, 6.154], [3.844, 3.715, 5.306], [0.645, 4.778, 5.784], [1.495, 5.582, 1.335], [6.47, 3.437, 4.735], [6.404, 4.939, 11.432], [4.242, 8.672, 2.77], [1.848, 1.888, 9.651], [1.931, 9.974, 3.043], [3.412, 3.806, 0.346], [0.207, 11.396, 8.425], [6.813, 5.909, 9.052], [3.686, 10.629, 1.026], [0.329, 5.709, 8.341], [4.688, 8.007, 7.105], [0.133, 0.215, 5.814], [10.275, 2.71, 10.87], [9.402, 6.086, 1.836], [3.739, 6.913, 9.341]], "Si": [[6.045, 0.93, 8.959], [7.326, 8.864, 0.503], [0.982, 5.894, 6.864], [0.816, 1.866, 2.439], [9.96, 1.921, 0.679], [3.462, 3.108, 1.761], [8.144, 11.419, 10.63], [5.04, 4.133, 4.212], [8.041, 10.776, 7.56], [3.553, 4.385, 6.795], [6.649, 5.391, 7.492], [1.195, 11.188, 7.078], [3.036, 9.392, 1.816], [6.308, 8.331, 6.517], [9.615, 6.79, 0.397], [0.383, 9.22, 3.214], [10.587, 10.288, 8.959], [10.198, 11.403, 1.919], [5.735, 9.292, 3.354], [7.982, 4.109, 5.318], [6.598, 6.487, 4.803], [10.3, 11.045, 5.134], [9.93, 2.156, 3.637], [0.119, 8.887, 6.4], [7.211, 6.152, 10.679], [1.093, 7.161, 1.396], [10.608, 9.047, 0.32], [2.926, 1.752, 8.408], [4.043, 6.61, 7.798]]}}, "run_times": ["melt and quench on the learned potential PET-MAD-S 1.6 (with VASP's single points, to correct its pressure), 6 runs (101 to 103 atoms): 6,644 to 7,407 s each on 4 vCPUs (AMD EPYC).", "r²SCAN+rVV10 relaxation in VASP, 6 runs (101 to 103 atoms): 708 to 3,387 s each on 16 vCPUs (AMD EPYC).", "r²SCAN response to a field in VASP, 4 runs (101 to 103 atoms): 1,178 to 2,770 s each on 16 vCPUs (AMD EPYC, Intel Xeon).", "r²SCAN+rVV10 force constants in VASP, 4 runs (101 to 103 atoms): 769 to 994 s each on 16 vCPUs (AMD EPYC, Intel Xeon).", "r²SCAN+rVV10 elastic constants in VASP, 6 runs (101 to 103 atoms): 1,043 to 1,500 s each on 16 vCPUs (AMD EPYC, Intel Xeon).", "HSE06 levels in VASP, 4 runs (101 to 103 atoms): 147 to 248 s each on 16 vCPUs (AMD EPYC, Intel Xeon).", "r²SCAN optical spectrum in VASP, 4 runs (101 to 103 atoms): 458 to 1,165 s each on 16 vCPUs (AMD EPYC, Intel Xeon)."]}